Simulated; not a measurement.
{"formula": "Na14Mg2S9", "space_group": "P-3", "property": "refractive index and optical absorption", "method": {"name": "r²SCAN by independent particles, moved to HSE06's gap, without excitons, local fields, phonons or spin–orbit coupling", "program": "dft", "known_error": "In our tests on 54 crystals with direct gaps over 1.2 eV, it missed the refractive index measured below the gap by 3% on average, while Abbe numbers were about a quarter too high, and absorption near the edge was often only half the measured."}, "notes": ["The onsets share the error of HSE06's gap. In our tests on 150 semiconductors to which it gave 1 to 4 eV, HSE06 missed the measured gap by 0.3 eV on average, and was up to about 1 eV too narrow in ionic ones.", "The remaining notes are on the crystal's structure and ground state.", "The gap in r²SCAN is typically 20 to 30% too narrow, by our tests."], "structure": {"cell": {"a": 7.856, "c": 11.057}, "sites": [["Na", "2c", 0, 0, 0.2511], ["Na", "6g", 0.0308, 0.3547, 0.0903], ["Na", "6g", 0.0596, 0.6861, 0.4083], ["Mg", "2d", "1/3", "2/3", 0.7395], ["S", "1a", 0, 0, 0], ["S", "2d", "1/3", "2/3", 0.9637], ["S", "6g", 0.0515, 0.6944, 0.6632]], "relaxed_in": "r²SCAN", "starting_structure": "a calculated one from the Alexandria database"}, "values": {"refractive_index_at_long_wavelengths": 1.82, "electronic_permittivity": 3.3, "refractive_index_at_589_nm": 1.88, "birefringence_at_long_wavelengths": 0.006, "birefringence_at_589_nm": 0.007, "abbe_number": 17, "onset_of_direct_absorption_at_1_per_μm_eV": 3.66, "onset_above_band_gap_eV": 0.07, "onset_of_direct_absorption_at_10_per_μm_eV": 4.41, "direct_absorption_at_589_nm_per_μm": 0, "efficiency_of_an_ideal_solar_cell_0.5_μm_thick_by_direct_absorption_percent": 0.7}, "ground_state": {"method": "r²SCAN", "program": "dft", "energy_above_hull_meV_per_atom": 0, "magnetic_order": "none"}, "notes_on_the_results": {"notes": ["Every transition is moved up by 0.46 eV, which makes the least direct gap 3.61 eV, as in HSE06. The band gap in HSE06 is 3.59 eV, and without phonons nothing is absorbed between the two.", "The transition across r²SCAN's least direct gap, at Γ, is allowed: its Kane energy 2|p|²/m is 2.31 eV, as a mean over polarisations (3.5 across c and 0.00 along c). That is summed over the 2 transitions within about 0.03 eV of the lowest. Another strong transition lies only 0.06 eV higher, and isn't counted.", "The polarisations' onsets lie close together: their spread, from where one reaches 1 per μm to where all do, is 0.04 eV.", "Up to 11 eV, the mean ε₂, smoothed by 0.1 eV, has peaks of 4.5 at 6.1 eV and 5.6 at 8.7 eV."]}, "run_times": {"this_property": ["HSE06 single point with band energies (25 atoms, 12 k-points, bands at 2 k-points): 50 s on 16 vCPUs (Intel Xeon).", "r²SCAN single point with independent-particle optics (25 atoms, 24 k-points, 209 bands, k·p interpolation between the k-points): 1.9 min on 4 vCPUs (Intel Xeon).", "r²SCAN single point with independent-particle optics (25 atoms, 24 k-points, 1 k-point for the optics, 49 empty bands): 34 s on 4 vCPUs (Intel Xeon).", "Together these used 23 vCPU-minutes."]}}